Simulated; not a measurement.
{"formula": "MnPS4", "space_group": "P-1", "property": "altermagnetism and spin splitting", "method": {"name": "r²SCAN+rVV10", "program": "dft", "known_error": "Its classing of a given order agreed with a second analysis for all 137 antiferromagnets in our tests, so it is as sure as the calculated order and structure."}, "notes": ["These values belong to the calculated collinear order, which may well not be the real one, and another order would have others.", "The remaining notes are on the crystal's structure and ground state.", "Without a U, the gap in r²SCAN+rVV10 of a compound with moments on an open d shell can be several times too narrow.", "r²SCAN+rVV10 can choose the wrong magnetic order, or give one to a crystal that really has none."], "caution": "The crystal's structure or ground state is in some doubt; see the notes after the results.", "values": {"is_altermagnet": false, "largest_spin_moment_within_a_sphere_μB": 3.6}, "structure": {"cell": {"a": 6.412, "b": 6.075, "c": 6.863, "alpha": 90.13, "beta": 109.63, "gamma": 91.06}, "sites": [["Mn", "2i", 0.2479, 0.0144, 0.2405], ["P", "2i", 0.208, 0.8374, 0.7992], ["S", "2i", 0.0897, 0.3182, 0.3389], ["S", "2i", 0.1088, 0.1499, 0.8381], ["S", "2i", 0.3721, 0.7208, 0.0877], ["S", "2i", 0.4008, 0.7969, 0.6147]], "relaxed_in": "r²SCAN+rVV10", "starting_structure": "a calculated one from the Open Quantum Materials Database"}, "ground_state": {"method": "r²SCAN+rVV10", "program": "dft", "energy_above_hull_meV_per_atom": 11, "magnetic_order": "antiferromagnetic"}, "notes_on_the_results": {"notes": ["In the calculated order, spins are opposed in all of the Mn–Mn pairs at 3.74 Å and in all at 3.93 Å. The real crystal's pattern can be another.", "It isn't an altermagnet, since a translation takes one spin's atoms to the other's, which makes the two spins' bands the same at every k-point. None of the orders that were searched is one.", "The remaining notes are on the crystal's structure and ground state.", "The crystal's relaxation moved far from the starting structure."]}}